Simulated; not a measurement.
{"formula": "K2BaSrCl6", "space_group": "P2_1/c", "property": "orbital make-up of the electronic states", "method": {"name": "r²SCAN+rVV10, with Löwdin's projections of the states", "program": "our DFT code", "known_error": "In our tests on 61 crystals, our DFT code and VASP agreed within 0.05 eV on a centre and 1 point on a share nine times in ten, but another choice of orbitals often changes a share by 10 to 60% of itself, and typically moves a centre by 0.1 eV, or by 0.3 for an early metal's d and 0.7 for a metal's p."}, "notes": ["Our DFT code projects the states on free atoms' orbitals, made orthogonal by Löwdin's method, and our own script averages over energy, so counts and shares are approximate.", "A shell's centre is the mean energy of the middle 80% of its filled states, over all its element's atoms, and its marks are the means around their 10% and 90% points. Its count includes its share of the bonds, so a formally empty shell has one too.", "Energies are from the valence-band top, and states are counted down to −17 eV. A shell may have gaps between its marks, so its centre is a mean and needn't be a level. Weight in a distant band can pull a mark far out, and the centre too.", "The shares of the highest filled and the lowest empty state are means over any states that are degenerate with them. Those within 0.3 eV can differ, since a flatter band nearby can outweigh that state.", "The empty d shells of Ba and Sr are projected on for the shares, and not for the counts.", "The d shells of Ba and Sr are wide enough to take in part of the neighbours' states, so their weight in the filled states can be too high.", "These states are calculated without spin–orbit coupling, which would split Ba 5p.", "The remaining notes are on the crystal's structure and ground state.", "The gap of a halide in r²SCAN+rVV10 is typically 25 to 35% too narrow, by our tests."], "caution": "Some of these results are doubtful; see the notes after them.", "structure": {"cell": {"a": 7.462, "b": 8.049, "c": 13.12, "beta": 124.28}, "sites": [["K", "4e", 0.2822, 0.0818, 0.7507], ["Ba", "2a", 0, 0, 0], ["Sr", "2d", 0.5, 0, 0.5], ["Cl", "4e", 0.1126, 0.0664, 0.2588], ["Cl", "4e", 0.2656, 0.6854, 0.0737], ["Cl", "4e", 0.4017, 0.1991, 0.077]], "relaxed_in": "r²SCAN+rVV10", "starting_structure": "a calculated one from the Alexandria database"}, "values": {"filled_shells": {"K 3p": {"electrons_per_atom": 6.0, "centre_eV": -11.0, "lower_mark_eV": -11.1, "upper_mark_eV": -10.9}, "Ba 5p": {"electrons_per_atom": 6.0, "centre_eV": -10.04, "lower_mark_eV": -10.8, "upper_mark_eV": -9.9}, "Cl 3p": {"electrons_per_atom": 5.8, "centre_eV": -0.67, "lower_mark_eV": -1.3, "upper_mark_eV": -0.2}}, "shares_within_0.3_eV_of_the_valence_band_top_percent": {"Cl 3p": 98, "Ba 5d": 1, "the rest": 1}, "shares_within_0.3_eV_of_the_conduction_band_bottom_percent": {"Cl 3p": 2, "Ba 5d": 1, "the rest": 97}, "shares_of_the_highest_filled_state_percent": {"Cl 3p": 99, "the rest": 1}, "shares_of_the_lowest_empty_state_percent": {"the rest": 99}}, "ground_state": {"method": "r²SCAN+rVV10", "program": "our DFT code", "energy_above_hull_meV_per_atom": 68, "magnetic_order": "none"}, "notes_on_the_results": {"notes": ["The highest energy at which K 3p holds most of the states is −10.87 eV, and the next band begins 0.80 eV above that. The highest energy at which Ba 5p holds most of the states is −9.97 eV, and the next band begins 8.35 eV above that.", "The rest of the states lies in shells that aren't named, such as most elements' outer s, or in no orbital, as between the atoms. At the conduction-band bottom it is so large that the named shells are a poor description. Most metals' empty p shells aren't projected on, so their neighbours' counts and shares take in part of that weight."]}, "run_times": {"this_property": ["Our DFT code, r²SCAN+rVV10 single point with density of states, 2 runs (20 atoms, 36 k-points, 280-point k-mesh for the density of states): 70 to 71 s each on 16 vCPUs (Intel Xeon).", "Of these, the runs added for the analysis of the shells (methods run: r²SCAN+rVV10) used 19 vCPU-minutes.", "Of these, the runs added for the analysis of the band edges (methods run: r²SCAN+rVV10) used 19 vCPU-minutes.", "A calculation may also rest on runs that weren't added for it."]}}